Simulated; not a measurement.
{"formula": "Mg2NiAg", "space_group": "P4/mmm", "property": "electric field gradients and quadrupole couplings", "method": {"name": "r²SCAN", "program": "our DFT code", "known_error": "In our tests on 74 crystals, none a known magnet or with a U, 83 quadrupole couplings lay typically 10% from the measured ones, but small ones can be far off, and in four salts with nearly degenerate d orbitals Fe's Mössbauer splittings were mostly 1.6 to 3 times too large."}, "notes": ["The gradients are for atoms at rest. Vzz is the tensor's principal value of largest size. A coupling is the size of eQVzz/h, for the isotope's tabulated quadrupole moment Q (Stone, IAEA, INDC(NDS)-0833, 2021).", "The gradient at Ni is less sure than the known error says. In our repeats of gradients over 0.3 × 10²¹ V/m² that passed our other checks, our DFT code's and VASP's sizes differed by over a quarter at 17 of 48 sites of Ni and 12 of 44 of Ir, against 4% of all others.", "The gradients are those of the magnetic state, whose order, uneven filling of the orbitals or slight distortion can give a site a gradient or an asymmetry that the structure's symmetry forbids. Where it makes a site's atoms differ, the largest is given. An NQR line leaves out the hyperfine field of that order, which would split it."], "caution": "Some of these results are doubtful; see the notes after them.", "structure": {"cell": {"a": 4.497, "c": 3.149}, "sites": [["Mg", "2e", 0, 0.5, 0.5], ["Ni", "1a", 0, 0, 0], ["Ag", "1c", 0.5, 0.5, 0]], "relaxed_in": "r²SCAN", "starting_structure": "a calculated one from the Alexandria database"}, "values": {"sites": {"Mg": {"Vzz_1e21_V_per_m2": -0.35, "asymmetry": 0.91, "Vzz_axis": "at right angles to c", "isotope": "25Mg", "quadrupole_coupling_size_MHz": 1.7, "highest_NQR_line_MHz": 0.456}, "Ni": {"Vzz_1e21_V_per_m2": 0.8, "asymmetry": 0.0, "isotope": "61Ni", "quadrupole_coupling_size_MHz": 3.13, "highest_NQR_line_MHz": 1.56}, "Ag": {"Vzz_1e21_V_per_m2": 3.32, "asymmetry": 0.0}}}, "ground_state": {"method": "r²SCAN", "program": "our DFT code", "energy_above_hull_meV_per_atom": 86, "magnetic_order": "ferromagnetic", "kind_of_order_is_decided_in_this_method": false}, "notes_on_the_results": {"notes": ["At Ni and Ag, a coarser mesh of k-points may change the gradient by up to a quarter, or by 0.04 × 10²¹ V/m² where it is small.", "Where the asymmetry is near 1, Vzz's sign and axis say little.", "The remaining notes are on the crystal's structure and ground state.", "Another structure of this formula, one built by analogy with a form of Mg₂PdAg, in space group P4/mmm too but with its atoms arranged differently, lies 42 meV per atom below the crystal.", "The magnetic order is undecided, since the lowest states are too close to rank with confidence. DFT often gives a metal weak moments that the real one lacks, so this one's may not be real."]}, "run_times": {"this_property": ["Our DFT code, r²SCAN single point with electric field gradients, 2 runs (4 atoms, spin-polarised): 38 s (5,832 k-points) and 2.2 min (15,876 k-points) on 16 vCPUs (Intel Xeon)."]}}